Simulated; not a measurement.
{"formula": "AlSb", "space_group": "F-43m", "property": "sound speeds, the Debye temperature, and rough estimates of the thermal conductivity", "method": {"name": "Christoffel's equation for sound, starting from the crystal as relaxed in r²SCAN+D3", "program": "dft", "run_in": "r²SCAN+D3", "by_quantity": ["Debye temperature, longitudinal speed of sound, transverse speed of sound: r²SCAN+D3, from the elastic constants"], "in_general": "The elastic constants, from strained cells in the ground state's own method, give the speeds and the Debye temperature. Cahill's model gives the conductivity of a glass, and Slack's formula a rough one for the crystal, with no scattering calculated and the anharmonicity guessed from Poisson's ratio. In our test on 51 measured crystals, with r²SCAN's elastic constants, Slack's was typically off by a factor of 2.6, either way. The ground state's own program gives the stresses. Our own scripts fit the elastic constants to them, and apply the published formulas."}, "structure": {"cell": {"a": 6.149}, "sites": [["Al", "4a", 0, 0, 0], ["Sb", "4c", 0.25, 0.25, 0.25]], "relaxed_in": "r²SCAN+D3", "starting_structure": "a measured one from the Crystallography Open Database"}, "values": {"longitudinal_sound_speed_of_a_polycrystal_in_km/s": 4.88, "shear_sound_speed_of_a_polycrystal_in_km/s": 2.78, "Debye_mean_of_the_sound_speeds_in_km/s": 3.07, "highest_sound_speed_in_any_direction_in_km/s": 5.17, "lowest_sound_speed_in_any_direction_in_km/s": 2.31, "acoustic_impedance_of_a_polycrystal_in_MRayl": 20.8, "Debye_temperature_from_the_elastic_constants_in_K": 297, "least_lattice_thermal_conductivity_at_300_K_by_Cahill's_model_in_W/(m_K)": 0.58, "lattice_thermal_conductivity_at_300_K_by_Slack's_formula_in_W/(m_K)": 16.6}, "notes_on_the_results": {"notes": ["Sound, from the elastic constants by the DFT code's r²SCAN+D3: in a polycrystal 4.88 km/s lengthwise and 2.78 in shear, from a bulk modulus of 57.6 GPa, a shear modulus of 32.8 GPa and a density of 4.25 g/cm³. Its acoustic impedance is 20.8 MRayl.", "The three waves' speeds in km/s are 4.55, 3.14 and 3.14 along a. Over all directions they range from 2.31 to 5.17.", "Debye temperature: 297 K, from a mean speed of 3.07 km/s, which is over the single crystal's directions and weights the slowest waves most.", "Cahill's model gives 0.58 W/(m K) at 300 K for the conductivity that its lattice would have as a glass, which is roughly the least that it could have.", "Slack's formula gives 17 W/(m K) at 300 K, for 2 atoms in the primitive cell and a Grüneisen parameter of 1.55, which is only guessed from Poisson's ratio, 0.26. No scattering of phonons was calculated."]}, "run_times": {"this_calculation": ["r²SCAN+D3 relaxation in a fixed cell for the elastic constants, 2 runs (2 atoms, 7×7×7 k-mesh, 3 steps): 7 s each on 4 vCPUs (Intel Xeon)."]}}